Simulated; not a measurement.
{"formula": "Ca4Al6WO16", "space_group": "I-43m", "property": "the elastic constants, and the bulk, shear and Young's moduli", "method": {"name": "small strains, starting from the crystal as relaxed in LAK", "program": "VASP 6.6.1", "run_in": "LAK", "as_run": ["VASP strained the relaxed crystal, in LAK."], "in_general": "The cell is strained slightly along each independent direction, its atoms are relaxed, and the elastic constants are read from the stresses, in the ground state's own method and magnetic order. The moduli are Hill's means for a dense polycrystal at 0 K. They say how a perfect crystal gives at first, and nothing of when it yields or breaks. Our DFT code, VASP or ABINIT gives the forces and stresses, and our own scripts fit the constants to them. Outside our DFT code they also relax the atoms, and they correct VASP's stress for its cutoff."}, "notes": ["VASP strained the relaxed crystal, in LAK."], "structure": {"cell": {"a": 9.381}, "sites": [["Ca", "8c", 0.25, 0.25, 0.25], ["Al", "12d", 0.25, 0.5, 0], ["W", "2a", 0, 0, 0], ["O", "8c", 0.1096, 0.1096, 0.1096], ["O", "24g", 0.1541, 0.1541, 0.5418]], "relaxed_in": "LAK", "starting_structure": "a calculated one from the Materials Project"}, "values": {"bulk_modulus_in_GPa": 91, "shear_modulus_in_GPa": 38, "Young's_modulus_in_GPa": 99}, "notes_on_the_results": {"notes": ["Elastic constants in GPa (atoms relaxed under strains of about 1%): C₁₁ = 117, C₁₂ = 77.6, C₄₄ = 57.9.", "A polycrystal, by Hill's mean: bulk modulus 90.8 GPa, shear modulus 37.7 GPa, Young's modulus 99.3 GPa, Poisson's ratio 0.32."]}, "run_times": {"this_calculation": ["The learned potential PET-OMat, finite-difference Hessian to precondition DFT's relaxation, 3 runs (27 atoms): 10 to 14 s each on 4 vCPUs (AMD EPYC), summing to 37 s.", "VASP, LAK relaxation in a fixed cell for the elastic constants, 3 runs (27 atoms, 4×4×4 k-mesh): from 6.5 min (3 steps) to 24 min (4 steps) on 16 vCPUs (AMD EPYC), summing to 52 min.", "Together these used 14 vCPU-hours."]}}